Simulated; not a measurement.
{"step": "TiBr2* + H* → TiBr* + HBr*", "face": "C54-TiSi₂(111)", "about": "Part of a network of reactions for the thermal atomic layer deposition of TiSi2 on itself. The slab was cut from the crystal at rev-vdW-DF2's lattice (a = 4.805, b = 8.267, c = 8.541 Å), and is 6.9 Å thick, with its lowest 42% of atoms held and Si outermost. In rev-vdW-DF2 it had the lowest surface energy of 26 endings of 9 low-index faces that aren't polar, each in its smallest cell, at chemical potentials midway between those of the film's equilibria with its two neighbouring solids. In rev-vdW-DF2's tests of this slab with Cl, CO and an adatom, a finer k-mesh than the energies' moved an energy of adsorption by up to 0.01 eV (1.1%), a wider cell (where the site was the same) by 0.006 eV (0.5%), and more held layers by 0.04 eV (3.5%), where the percentages are of those energies' mean size. The film is taken to be this form of the crystal, though it may grow in another, or be amorphous.", "method": "Plane-wave PAW DFT in our DFT code. rev-vdW-DF2 made the structures and vibrations, from starts that learned potentials proposed, and r²SCAN+rVV10, optB88-vdW and RPBE are single points on those structures. optB88-vdW is close kin to rev-vdW-DF2, so their agreement shows little, and RPBE has no dispersion, so it binds large fragments too weakly. A star marks what is adsorbed. Each fragment is alone in its cell on a clean face, where a film that grows is crowded and rough. Energies are electronic, with no zero-point energy unless they say so. The slab is Ti24Si48, with its lowest 30 atoms held, in a cell of 1.36 nm² by 22.5 Å, with a dipole correction. Its k-mesh is 2×2 shifted for structures and 3×3 for energies, which are extrapolated from a Gaussian smearing of 0.2 eV. Each energy had a search for lower electronic states. rev-vdW-DF2's also tested for a magnet, and the other methods have spin only where it found one. Wavenumbers are with the slab held still, so by the reduced mass the stretch of a bond to one of its atoms is too low, by up to about half where that atom is much the lighter. Reactants and products are each at their lowest found, and apart, from runs that aren't among those timed here. Atoms count as bonded within 1.22 times the sum of their covalent radii plus 0.1 Å, and hollows of different stacking aren't told apart.", "search": "The learned potential PET-MAD began 36 scans and 80 guesses with the bonds half made, and refined the lowest, which it also tried at 24 other places. Another learned potential climbed from 32 copies of the lowest tops. DFT tried 3 of the lowest paths, and a lower one may exist. Moves between sites and conformers are taken to be faster than the step. One calculator jumped between all these structures, which is the likely cause of any warning on its trajectory's energy.", "known_errors": ["Against 15 barriers of small molecules on Ru, Rh, Ir and NiAl, derived from measurements (three are those of functionals that match molecular beams, one of them RPBE), the mean absolute error was 0.41 eV (46% of the mean size) in rev-vdW-DF2, 0.50 (55%) in r²SCAN+rVV10, 0.35 (39%) in optB88-vdW and 0.16 (18%) in RPBE. On average rev-vdW-DF2 put the 7 from the gas 0.56 eV (77%) too low, the 5 splittings on the surface 0.29 eV (31%) too low and the 3 recombinations 0.28 eV (22%) too high. In rev-vdW-DF2, 29 differences between them of over 0.2 eV (0.87 on average) were 58% off, and 86% had the right sign. So rev-vdW-DF2 missed our pass mark (0.2 eV and 25%, with differences under 50% off and 85% right in sign). RPBE met it. Trends between faces are barely tested. No measured case had a halogen, a precursor or a large ligand, or was on Mo or a silicide.", "In all 26 whole reactions that were checked against tabulated enthalpies (of metal halides, carbonyls and RuO₄), all four methods put the way from the gaseous precursor to the film too far uphill, by a mean 1.6 to 1.9 eV a molecule (47% to 57% of the mean size). Their spread doesn't show this error, and how it's shared among the steps is unknown.", "A random 162 steps were searched again on PET-MAD alone, about three times as hard and from another seed. In rev-vdW-DF2 its top was over 0.1 eV lower (about 14% of a typical barrier) in 24, and that much higher in 11. Only 10 of the lower ones were converged saddles that lead to the products, and those were at most 0.5 eV lower.", "As a test of the program alone, VASP made r²SCAN+rVV10 single points on the same structures for 1099 steps of smaller fragments without spin. Its barriers differed from our DFT code's by a mean 0.004 eV (0.6% of their mean size), and by at most 0.03."], "outcome": "The top is a saddle that was converged on DFT's forces, with a negative curvature along its mode. DFT relaxations from its two sides gave the structures before and after it. Those could stop at 0.05 eV/Å, so either may be a shelf and no true minimum.", "top_above_the_reactants_eV": {"rev-vdW-DF2": 1.42, "r²SCAN+rVV10": 1.49, "optB88-vdW": 1.41, "RPBE": 1.1, "range": "0.39 eV, 29% of their mean size (0.08 eV without RPBE)"}, "reaction_energy_eV": {"rev-vdW-DF2": 1.35, "r²SCAN+rVV10": 1.43, "optB88-vdW": 1.34, "RPBE": 1.01, "range": "0.42 eV, 33% of their mean size (0.09 eV without RPBE)", "signs": "agree"}, "rates": {"about": "By transition-state theory, at kT/h over the highest in free energy of the top and the two sides, with no tunnelling, diffusion or count of equivalent paths. Where two fragments meet, a constant is per site, and is to be multiplied by both coverages. The adsorbate's atoms vibrate harmonically on a rigid slab, with imaginary modes and those under 50 cm⁻¹ raised to that, which understates the entropy of what is loosely bound.", "°C": [200, 300, 400], "forward": {"rev-vdW-DF2_zero_point_change_to_the_top_eV": -0.02, "rev-vdW-DF2_prefactor_over_the_top_at_300_°C_per_s": "9.2e+12", "log10_rate_constant_per_s": {"rev-vdW-DF2": [-1.9, 0.7, 2.6], "r²SCAN+rVV10": [-2.7, 0.1, 2.0], "optB88-vdW": [-1.9, 0.7, 2.6], "RPBE": [1.4, 3.5, 4.9], "range": [4.1, 3.4, 2.9], "range_without_RPBE": [0.8, 0.6, 0.6]}}, "backward": {"rev-vdW-DF2_zero_point_change_to_the_top_eV": -0.01, "rev-vdW-DF2_prefactor_over_the_top_at_300_°C_per_s": "1.5e+12", "log10_rate_constant_per_s": {"rev-vdW-DF2": [11.5, 11.6, 11.7], "r²SCAN+rVV10": [11.6, 11.7, 11.8], "optB88-vdW": [11.5, 11.6, 11.7], "RPBE": [11.2, 11.4, 11.5], "range": [0.4, 0.3, 0.3], "range_without_RPBE": [0.1, 0.1, 0.1]}}}, "in_rev-vdW-DF2": {"apart": {"TiBr2*": "Ti to 4 Si and 1 Ti; Br to 1 Ti", "H*": "H to 1 Si and 1 Ti", "TiBr*": "Ti to 4 Si and 2 Ti", "HBr*": "no bond to the slab"}, "along_the_path": {"before": {"eV_against_the_top_on_the_structures_mesh": -1.03, "parting_Ti1–Br3_Å": 2.42, "forming_Br3–H4_Å": 3.11, "bonded": "Ti to 4 Si and 1 Ti; H to 1 Si and 1 Ti"}, "top": {"eV_against_the_top_on_the_structures_mesh": 0.0, "parting_Ti1–Br3_Å": 3.97, "forming_Br3–H4_Å": 1.47, "bonded": "Ti to 4 Si and 2 Ti"}, "after": {"eV_against_the_top_on_the_structures_mesh": -0.06, "parting_Ti1–Br3_Å": 4.88, "forming_Br3–H4_Å": 1.45, "bonded": "Ti to 4 Si and 2 Ti"}}, "at_the_top": {"bonds_to_the_slab_Å": {"Ti1–Si(s)": [2.57, 2.58, 2.71, 2.81], "Ti1–Ti(s)": [2.72, 3.34]}, "own_bonds_Å": {"Ti1–Br2": 2.37, "Br3–H4": 1.47}, "bader_charge_e": 0.62, "bader_charges_e": {"Ti1": 1.24, "Br2": -0.54, "Br3": -0.2, "H4": 0.11}, "work_function_eV": {"clean": 4.68, "with_it": 5.16}, "d_band_centre_of_the_bonded_atoms_when_clean_eV": 1.08, "largest_move_of_a_slab_atom_Å": 0.18, "wavenumbers_cm-1": "17i 13 28 40 51 107 166 189 276 294 339 2061", "structure_Å": "Ti1 0.00 0.00 0.76; Br2 0.63 0.36 3.02; Br3 -2.54 -2.02 3.04; H4 -3.38 -1.90 1.84; Ti(s) -0.19 0.00 -1.95; Ti(s) 2.75 -0.69 -1.01; Si(s) -1.18 -2.18 -0.57; Si(s) 1.58 1.58 -0.52; Si(s) 1.13 -2.36 0.05; Si(s) -2.00 1.48 0.06"}}, "run_times": ["a search for a fragment's poses with the learned potential PET-MAD (75 atoms): 353 s on 16 vCPUs (AMD EPYC).", "a search for a step's saddles with the learned potential PET-MAD (76 atoms): 2,439 s on 16 vCPUs (AMD EPYC).", "rev-vdW-DF2 search for a saddle and its ends in our DFT code, with the learned potential PET-MAD choosing the steps, 2 runs (76 atoms): 558 to 1,783 s each on 16 vCPUs (AMD EPYC).", "rev-vdW-DF2 relaxation of a slab in our DFT code (72 atoms): 25 s on 16 vCPUs (AMD EPYC).", "rev-vdW-DF2 single point on a slab in our DFT code, with a search for lower electronic states, 3 runs (72 to 76 atoms): 15 to 275 s each on 16 vCPUs (AMD EPYC).", "r²SCAN+rVV10 single point on a slab in our DFT code, with a search for lower electronic states, 2 runs (72 to 76 atoms): 68 to 128 s each on 16 vCPUs (AMD EPYC).", "optB88-vdW single point on a slab in our DFT code, with a search for lower electronic states, 2 runs (72 to 76 atoms): 23 to 42 s each on 16 vCPUs (AMD EPYC).", "RPBE single point on a slab in our DFT code, with a search for lower electronic states, 2 runs (72 to 76 atoms): 31 to 35 s each on 16 vCPUs (AMD EPYC).", "searches for saddles and their ends with a learned potential, and not DFT (76 atoms): 29 s on one shared H100.", "rev-vdW-DF2 force constants of an adsorbate by finite differences in our DFT code (76 atoms): 281 s on 16 vCPUs (AMD EPYC)."]}